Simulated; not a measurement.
{"formula": "C8H20F4O4Te", "space_group": "P2_1", "property": "Bader charges", "method": {"name": "r²SCAN+rVV10, with Bader's analysis of the density", "program": "our DFT code", "known_error": "In our tests on over 100 crystals, our DFT code's and VASP's mean charges of an element differed by 0.01 e in the median, and by about 0.3 e at most, in perchlorates, where our DFT code's match a calculation with all the electrons."}, "notes": ["Sites are numbered by element in the order of the structure's list, and are given only where an element's atoms differ by 0.05 e or more.", "A Bader charge is not an oxidation state: in a salt it's usually smaller, and in an alloy it also counts how the atoms share the space.", "Our own script averages the atoms' charges, and gives any maximum of the density on a bond between two like atoms of a non-metal or metalloid to those atoms.", "The values leave out spin–orbit coupling.", "The remaining notes are on the crystal's structure and ground state.", "In a crystal of molecules, the gap in r²SCAN+rVV10 was typically 35 to 45% narrower than by G₀W₀ in our tests.", "With spin–orbit coupling a gap in r²SCAN+rVV10 is usually too narrow, so it needn't be nearer the real one than the gap without."], "caution": "The crystal's structure or ground state is in some doubt; see the notes after the results.", "values": {"mean_charges_e": {"C": 0.47, "H": 0.04, "O": -1.13, "Te": 2.73, "F": -0.72}, "charges_of_unlike_sites_e": {"H1": 0.06, "H2": 0.04, "H3": 0.04, "H4": 0.04, "H5": 0.06, "H6": 0.03, "H7": 0.06, "H8": 0.02, "H9": 0.08, "H10": 0.03, "H11": 0.06, "H12": 0.09, "H13": 0.06, "H14": 0.01, "H15": 0.03, "H16": 0.03, "H17": 0.02, "H18": 0.07, "H19": 0.04, "H20": 0.0}, "mean_basin_volumes_Å3": {"C": 8.3, "H": 6.7, "O": 12.3, "Te": 14.2, "F": 15.6}}, "structure": {"cell": {"a": 7.398, "b": 12.133, "c": 7.892, "beta": 110.62}, "sites": [["C", "2a", -0.002, 0, 0.457], ["C", "2a", 0.1988, 0.0982, 0.7138], ["C", "2a", 0.2262, 0.1177, 0.909], ["C", "2a", 0.2738, 0.4624, 0.0211], ["C", "2a", 0.3079, 0.0233, 0.189], ["C", "2a", 0.271, 0.7209, 0.4012], ["C", "2a", 0.3423, 0.4015, 0.3199], ["C", "2a", 0.4309, 0.3084, 0.4463], ["H", "2a", -0.0391, 0.0777, 0.3829], ["H", "2a", 0.1266, 0.4453, 0.5833], ["H", "2a", 0.0914, 0.1469, 0.9223], ["H", "2a", 0.1171, 0.4573, 0.9877], ["H", "2a", 0.1597, 0.1752, 0.6367], ["H", "2a", 0.1163, 0.9592, 0.4287], ["H", "2a", 0.117, 0.7358, 0.3622], ["H", "2a", 0.1869, 0.0676, 0.2072], ["H", "2a", 0.1888, 0.4079, 0.2991], ["H", "2a", 0.324, 0.5452, 0.0712], ["H", "2a", 0.3121, 0.7206, 0.281], ["H", "2a", 0.3391, 0.1792, 0.9672], ["H", "2a", 0.3111, 0.4458, 0.9021], ["H", "2a", 0.3332, 0.0674, 0.7002], ["H", "2a", 0.4425, 0.0673, 0.2604], ["H", "2a", 0.3667, 0.2298, 0.3859], ["H", "2a", 0.3057, 0.6415, 0.4712], ["H", "2a", 0.3153, 0.9399, 0.2416], ["H", "2a", 0.4053, 0.3193, 0.5741], ["H", "2a", 0.4126, 0.4798, 0.3772], ["O", "2a", 0.049, 0.0189, 0.6463], ["O", "2a", 0.2797, 0.0151, 1.0021], ["O", "2a", 0.3677, 0.3809, 0.1524], ["O", "2a", 0.3666, 0.8084, 0.5193], ["Te", "2a", 0.2587, 0.8257, 0.8298], ["F", "2a", 0.0279, 0.7772, 0.6257], ["F", "2a", 0.085, 0.7986, 0.953], ["F", "2a", 0.3241, 0.6754, 0.8197], ["F", "2a", 0.4436, 0.8062, 0.0779]], "relaxed_in": "r²SCAN+rVV10", "starting_structure": "a measured one from the Crystallography Open Database"}, "ground_state": {"method": "r²SCAN+rVV10", "program": "our DFT code", "energy_above_hull_meV_per_atom": 208, "magnetic_order": "none"}, "notes_on_the_results": {"notes": ["The remaining notes are on the crystal's structure and ground state.", "The crystal's relaxation moved far from the starting structure.", "Its volume ends 8% smaller than in the measured structure from which it began. The calculation leaves out thermal and zero-point expansion."]}, "run_times": {"this_property": ["Our DFT code, r²SCAN+rVV10 single point with Bader charges (74 atoms, 60 k-points): 53 s on 16 vCPUs (AMD EPYC)."]}}